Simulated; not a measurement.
{"formula": "HfNiPdAl", "space_group": "P6_3mc", "property": "plasma frequency and Fermi velocity", "method": {"name": "r²SCAN", "program": "The DFT code and BoltzTraP2 26.3.1", "known_error": "In our tests on 28 metals, its plasma frequencies missed the measured ones by 13% in the median and were mostly too high, most of all in the magnets Fe and FeSn, at 1.7 and 2.6 times the measured."}, "notes": ["BoltzTraP2 interpolated the bands from 150 irreducible k-points. The sums over the Fermi surface are at 300 K, without spin–orbit coupling. The plasma frequency is Drude's, unscreened. All electrons are taken to have one mean free path λ, which isn't calculated. Correlations that make electrons heavier are left out."], "structure": {"cell": {"a": 4.161, "c": 8.293}, "sites": [["Hf", "2b", "1/3", "2/3", 0], ["Ni", "2b", "1/3", "2/3", 0.3353], ["Pd", "2b", "1/3", "2/3", 0.6639], ["Al", "2a", 0, 0, 0.2648]], "relaxed_in": "r²SCAN", "starting_structure": "a calculated one from the Open Quantum Materials Database"}, "values": {"plasma_frequency_eV": 4.49, "rms_fermi_velocity_1e5_m_per_s": 4.46, "resistivity_times_mean_free_path_1e-16_ohm_m2": 11.9, "lowest_plasma_frequency_eV": 3.66, "highest_plasma_frequency_eV": 4.86, "resistivity_times_mean_free_path_along_best_axis_1e-16_ohm_m2": 10.2, "resistivity_times_mean_free_path_along_worst_axis_1e-16_ohm_m2": 17.6}, "ground_state": {"method": "r²SCAN", "program": "dft", "energy_above_hull_meV_per_atom": 31, "magnetic_order": "none"}, "notes_on_the_results": {"notes": ["The plasma frequency is 4.86 eV in the ab plane and 3.66 along c, with a root mean square of 4.49. On their own k-mesh, these sums have 0.60 states per eV and atom at the Fermi level.", "The resistivity times λ is 10.2 × 10⁻¹⁶ Ω m² in the ab plane and 17.6 along c, with a harmonic mean of 11.9."]}, "run_times": {"this_property": ["r²SCAN single point with band energies, 2 runs (8 atoms, 500 k-points): 29 s (bands at 64 k-points) and 41 s (bands at 150 k-points) on 4 vCPUs (Intel Xeon).", "r²SCAN single point with band energies (8 atoms, 500 k-points, bands at 320 k-points): 14 s on 16 vCPUs (AMD EPYC).", "BoltzTraP2, band interpolation and Boltzmann transport, 2 runs (8 atoms, 5 bands): 6 s (150 irreducible k-points) and 7 s (64 irreducible k-points) on 4 vCPUs (AMD EPYC).", "Together these used 9.3 vCPU-minutes."]}}